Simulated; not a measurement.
{"material": "amorphous Ta₅₈Bi₂₅Zn₉Ti₈ oxide", "nominal_atomic_percent": {"Bi": 8.13, "O": 67.48, "Ta": 18.86, "Ti": 2.6, "Zn": 2.93}, "how_its_cells_were_made": "The learned potential PET-MAD-S 1.6 cooled 6 melts of about 100 atoms (starting temperature 4100 to 4500 K) at 91 to 99 K/ps, with its pressure corrected to DFT's, to 45% of their starting temperature, and then to 300 K in a few ps. VASP, in r²SCAN+rVV10 without spin, then relaxed each glass's atoms and volume at 0 K. Springs kept the hot anions from pairing. So fast a quench leaves more disorder than a real glass has, and the composition may really crystallise or unmix.", "cell": "Number 6 of 6. One cell's values scatter about the glass's.", "atoms_in_the_cell": {"Bi": 9, "O": 68, "Ta": 19, "Ti": 2, "Zn": 3}, "structure": {"method": "A learned potential's quench, last relaxed in r²SCAN+rVV10 by our DFT code.", "cubic_cell_side_angstrom": 11.601, "positions_angstrom": {"Bi": [[2.55, 2.82, 0.76], [6.34, 4.15, 10.61], [1.43, 10.2, 5.27], [5.64, 10.65, 5.9], [1.67, 0.18, 8.99], [7.65, 11.5, 9.97], [9.0, 6.74, 9.77], [2.8, 9.29, 0.33], [8.02, 9.71, 3.83]], "O": [[0.54, 2.15, 1.21], [4.77, 9.23, 1.54], [11.01, 8.24, 8.66], [2.25, 3.92, 2.5], [0.42, 5.32, 4.43], [4.39, 1.07, 7.19], [11.35, 10.99, 8.76], [3.03, 5.1, 4.86], [4.68, 8.68, 10.58], [9.76, 6.6, 3.94], [9.51, 0.83, 10.4], [9.18, 1.6, 3.73], [7.25, 11.51, 2.59], [2.71, 2.2, 4.76], [0.89, 8.22, 4.62], [10.0, 4.26, 5.88], [4.6, 3.48, 6.56], [1.15, 6.51, 9.72], [7.71, 11.39, 5.12], [7.75, 5.84, 5.32], [9.53, 9.45, 10.93], [6.67, 1.46, 11.22], [10.95, 5.15, 11.45], [7.88, 8.83, 1.44], [5.75, 5.63, 3.61], [7.77, 8.66, 5.78], [6.53, 3.31, 8.66], [3.68, 7.23, 3.26], [5.06, 3.28, 3.96], [6.33, 10.56, 0.1], [0.17, 2.56, 3.84], [4.32, 0.8, 1.76], [0.72, 6.46, 6.98], [1.56, 9.15, 9.82], [6.57, 2.17, 2.3], [7.21, 2.31, 5.9], [1.59, 9.34, 7.14], [5.37, 6.27, 6.31], [1.36, 3.61, 6.3], [0.68, 6.44, 1.94], [11.34, 4.31, 8.46], [9.9, 4.19, 2.63], [5.47, 0.7, 4.57], [5.76, 6.85, 0.97], [3.27, 7.43, 8.35], [7.65, 3.68, 3.88], [8.38, 4.81, 10.49], [6.01, 8.31, 7.82], [11.44, 7.97, 11.53], [2.69, 7.17, 0.41], [9.23, 6.59, 0.92], [0.31, 10.94, 11.38], [1.92, 4.47, 11.23], [5.86, 9.41, 4.05], [5.4, 5.78, 9.55], [2.57, 2.78, 8.56], [6.78, 0.57, 8.08], [4.63, 4.29, 1.27], [1.73, 0.71, 6.92], [7.52, 4.5, 1.26], [8.19, 6.45, 7.9], [2.41, 9.67, 2.55], [3.52, 9.93, 5.03], [10.64, 8.62, 2.57], [10.32, 0.51, 1.66], [7.15, 7.84, 10.35], [0.7, 1.77, 10.2], [9.79, 2.76, 0.6]], "Ta": [[0.95, 6.19, 11.54], [2.86, 2.25, 6.81], [3.99, 8.99, 3.31], [6.31, 8.46, 0.36], [9.07, 4.86, 4.42], [1.33, 7.76, 8.19], [6.11, 4.17, 2.47], [7.31, 1.53, 4.1], [1.58, 3.79, 4.22], [11.58, 7.04, 3.54], [6.1, 0.52, 1.21], [4.95, 7.51, 9.12], [9.75, 8.32, 0.98], [10.48, 2.25, 2.48], [6.06, 2.15, 7.35], [7.1, 7.13, 6.57], [4.78, 4.87, 5.15], [11.25, 9.56, 10.01], [10.99, 1.0, 11.49]], "Ti": [[9.36, 4.55, 0.65], [11.59, 4.76, 6.82]], "Zn": [[1.11, 3.64, 9.57], [4.0, 6.22, 1.59], [4.09, 1.56, 3.58]]}}, "density": {"method": "The volume that VASP's r²SCAN+rVV10 gave after the learned potential's quench.", "known_error": "It was 4% from the measured density (root mean square) in 45 oxide glasses and dense films.", "g_per_cm3": 7.13}, "thermal_conductivity": {"method": "Calculated by the harmonic theory of Allen and Feldman, in r²SCAN+rVV10 without spin, by our plane-wave PAW DFT code. That relaxed the cell's atoms again at its volume, to 0.003 eV/Å, and found its force constants by perturbation theory, at 500 eV and Γ. They were interpolated to 4×4×4 wavevectors, with the long-ranged forces of the Born charges. A mode's diffusivity sums its couplings to the others by the heat flux, and we gave that sum's delta function a Gaussian's standard deviation of 0.99 meV, which is four spacings of the lower half of the modes. The modes have Bose–Einstein statistics, and the structure is frozen at every temperature. Anharmonicity, the long free paths of sound waves, any electrons' heat and a film's interfaces are left out.", "known_error": "It usually reads low, and it failed its check on films. For about 55 bulk oxide glasses at room temperature, it gave a median 0.8 of the measured value, and 0.65 to 1.1 for eight in ten. About a quarter of those were measured as diffusivities, which we multiplied by our own heat capacities. For 19 oxide and nitride films the median was 0.8 too, but that range was 0.5 to 1.6, and it predicted the changes between one laboratory's films no better than assuming none. In–Zn and In–Ga–Zn oxides read 0.45 to 0.75, and no oxide of Hf or Zr could be checked. Other temperatures are nearly unchecked, and the cold values can be much lower still, as Si₃N₄'s was at 100 K.", "at_300_k_w_per_m_k": 0.53, "along_x_y_and_z_at_300_k_w_per_m_k": [0.536, 0.483, 0.57], "by_temperature_w_per_m_k": {"100 K": 0.273, "150 K": 0.366, "200 K": 0.437, "250 K": 0.49, "300 K": 0.53, "400 K": 0.582, "500 K": 0.613, "600 K": 0.632}}, "dielectric_response": {"method": "Perturbation theory in r²SCAN+rVV10 by our DFT code, on a shifted 2×2×2 mesh, with the ions' part from the harmonic modes at Γ. One soft mode can dominate that part in a cell.", "known_error": "These weren't themselves checked against measurements. In 356 oxide cells both constants were a median 2% above those of a method in VASP, whose static constant erred by about 25% against measured oxides. That one was 1.6 to 1.8 times too high for five of nine films with much La or Zr, and only 0.4 to 0.6 of the four highest measured constants, those of Nb₂O₅, SrTa₂O₆, LaLuO₃ and a bismuth borate.", "electronic_dielectric_constant": 4.19, "static_dielectric_constant": 19.3, "mean_born_charges_e": {"Bi": 4.14, "O": -2.43, "Ta": 5.85, "Ti": 5.03, "Zn": 2.24}}, "run_times": ["r²SCAN+rVV10 relaxation, perturbation theory with a field and Allen–Feldman sums in our DFT code (101 atoms): 664 s on 16 vCPUs (AMD EPYC)."]}